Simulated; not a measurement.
{"formula": "Rb2LiSb", "space_group": "Cmcm", "property": "band gap", "method": {"name": "HSE06, without phonons or spin–orbit coupling, but for the values that name the coupling", "program": "dft", "known_error": "In our tests on 150 semiconductors to which it gave 1 to 4 eV, HSE06 missed the measured gap by 0.3 eV on average, and was up to about 1 eV too narrow in ionic ones."}, "notes": ["The change that spin–orbit coupling makes to the gap is from HSE06 made self-consistent with it.", "Coordinates of k are in the reciprocal axes of the conventional cell."], "values": {"band_gap_eV": 1.38, "gap_type": "indirect", "valence_top_at": "zone-boundary point k = (1, 0, 0)", "conduction_bottom_at": "Γ", "least_direct_gap_eV": 1.56, "least_direct_gap_at": "Γ", "band_gap_with_spin_orbit_eV": 1.33, "least_direct_gap_with_spin_orbit_eV": 1.45}, "structure": {"cell": {"a": 10.976, "b": 8.736, "c": 6.449}, "sites": [["Rb", "8g", 0.1672, 0.366, 0.25], ["Li", "4a", 0, 0, 0], ["Sb", "4c", 0, 0.7555, 0.25]], "relaxed_in": "r²SCAN+rVV10", "starting_structure": "a calculated one, made by putting other elements into a structure from the Materials Project or the Crystallography Open Database and relaxing it with the learned potential PET-OMat"}, "ground_state": {"method": "r²SCAN+rVV10", "program": "dft", "energy_above_hull_meV_per_atom": 1, "band_gap_eV": 1.22, "band_gap_with_spin_orbit_eV": 1.17, "magnetic_order": "none"}, "run_times": {"this_property": ["HSE06 single point with band energies, 2 runs (8 atoms): 7 s (3×3×3 k-mesh, bands at 2 k-points) and 20 s (54 k-points, bands at 5 k-points) on 16 vCPUs (AMD EPYC).", "HSE06+SOC single point with band energies (8 atoms, 3×3×3 k-mesh, bands at 2 k-points): 46 s on 16 vCPUs (AMD EPYC).", "Together these used 19 vCPU-minutes."]}}